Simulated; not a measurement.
{"formula": "K2Ca(CO3)2", "space_group": "R-3m", "property": "the thermal expansion, the Grüneisen parameter, and the volume and bulk modulus when warm", "method": {"name": "quasi-harmonic phonons, starting from the crystal as relaxed in r²SCAN", "program": "The DFT code; the learned potential PET-OMAD; the learned potential PET-MAD; the learned potential PET-OMat", "settings": {"functional": "PBEsol", "axes": false}, "run_in": "PBEsol", "by_quantity": ["bulk modulus: PBEsol, Reuss's bound at 300 K, on the crystal relaxed again in that", "Grüneisen parameter: PBEsol, quasi-harmonic to first order, at 300 K, on the crystal relaxed again in that", "heat capacity: PBEsol, quasi-harmonic to first order, at constant pressure, with the electrons' part, if any, at 300 K, on the crystal relaxed again in that", "linear thermal expansion: PBEsol, quasi-harmonic to first order, at 300 K, on the crystal relaxed again in that; a mean over directions"], "in_general": "Phonons at a few wavevectors are calculated with the crystal pulled and pushed, after relaxing it in the chosen functional. Grüneisen's relation gives the expansion, at the volume of 0 K. Further anharmonicity and magnetic disorder are left out. For 50 simple crystals at 300 K, PBEsol and r²SCAN were typically 5–10% off measurement, and one time in ten a quarter off (Adachi, 2009; Corruccini and Gniewek, 1961; others). The DFT code gives the forces and stresses. Our own scripts take the compliance and the phonons by finite differences, and sum over the modes. Learned potentials, on structures that they relaxed, usually guide the choice of wavevectors and swelling.", "caveats": ["Learned potentials only chose its wavevectors and screened its stability.", "Here the full approximation takes each frequency as a straight line in the strain. In our test on seven cubic crystals, a fifth to a third of its rise over the first-order value came from that simplification.", "This first-order formula was chosen here over the full quasi-harmonic one because it matched measured expansions better, and this crystal may have been among those compared."]}, "caution": "Some of these results are doubtful; see the notes after them.", "structure": {"cell": {"a": 5.381, "c": 17.994}, "sites": [["K", "6c", 0, 0, 0.2088], ["Ca", "3a", 0, 0, 0], ["C", "6c", 0, 0, 0.4125], ["O", "18h", 0.1382, 0.8618, 0.5871]], "relaxed_in": "r²SCAN", "starting_structure": "a measured one from the Crystallography Open Database"}, "values": {"mean_linear_thermal_expansion_at_300_K_by_PBEsol_in_10⁻⁶/K": 25.1, "mean_linear_thermal_expansion_from_300_to_1000_K_by_PBEsol_in_10⁻⁶/K": null, "mean_Grüneisen_parameter_at_300_K_by_PBEsol": 1.47, "thermal_pressure_coefficient_at_300_K_by_PBEsol_in_MPa/K": 3.05, "Reuss_bulk_modulus_at_300_K_by_PBEsol_in_GPa": "36.3 (and 43.7 at 0 K without vibrations)", "heat_capacity_at_constant_pressure_at_300_K_by_PBEsol_in_J/(K·mol_of_atoms)": 17.8, "volume_at_300_K_with_vibrations_by_PBEsol_in_Å³_per_atom": "14.0 (and 13.61 without them)", "mean_linear_thermal_expansion_at_300_K_in_the_full_quasi-harmonic_approximation_by_PBEsol_in_10⁻⁶/K": null, "share_of_the_positive_part_of_the_expansion_at_300_K_that_modes_with_a_negative_Grüneisen_parameter_cancel_by_PBEsol_in_%": 1}, "notes_on_the_results": {"notes": ["Thermal expansion, quasi-harmonic to first order, in the DFT code with PBEsol, after relaxing the crystal again in that method, to 13.61 Å³ per atom. The phonons are frozen waves at 3 special wavevectors, in supercells of up to 22 atoms, with the crystal pulled and pushed by up to 0.8%. The wavevectors were chosen by the learned potentials PET-OMAD and PET-MAD, which give 17.2 and 22.5 × 10⁻⁶/K for the mean coefficient, on structures that the potentials relaxed and DFT didn't. In our tests such a set typically missed a denser one's mean coefficient by 1%, and one time in ten by 4%.", "At 300 K the mean linear coefficient is 25.1 × 10⁻⁶/K. The mean coefficient is 17.8 at 100 K, 23.4 at 200 K, 25.8 at 400 K, 26.3 at 500 K and 26.8 at 700 K. By 1000 K its mean length has changed by over 1.7%, beyond which this first-order theory isn't trusted. At face value, and if the crystal stays solid, it gives 27.1 at 1000 K, 27.3 at 1300 K and an average of 26.5 from 300 to 1000 K, which isn't counted as a result. The modes and the stiffness are kept as at 0 K, so a real crystal's coefficient usually rises further when hot.", "At 300 K the coefficient is the mean Grüneisen parameter, 1.47, times the heat capacity, 2.07 J/(K cm³), over three times the bulk modulus, 40.6 GPa by Reuss's bound, all at the volume that zero-point motion gives at 0 K. The first two multiply to the thermal pressure coefficient, by which the pressure rises at fixed volume: 3.05 MPa/K. The full quasi-harmonic approximation, which lets the crystal soften as it swells, gives 31.9 × 10⁻⁶/K, which differs by over 15%, and so isn't counted as a result. In our test on alkali halides it was, in PBEsol, 30 to 60% above measurement, and in r²SCAN 10 to 25%, while the first-order value was within 10% in both. Here the full approximation takes each frequency as a straight line in the strain. In our test on seven cubic crystals, a fifth to a third of its rise over the first-order value came from that simplification.", "The lowest third of the modes, at 111 cm⁻¹ on average and with 46% of their kinetic energy on O, have a Grüneisen parameter of 1.94, and add 15.6 × 10⁻⁶/K to the mean coefficient. For the middle third (259 cm⁻¹, 61% on O) those are 1.29 and 9.2, and for the highest (1049 cm⁻¹, 57% on O) 0.14 and 0.3. In our test, a finer set of wavevectors typically moved such a parameter by under 0.1, but by up to 0.4, and a frequency by up to 6%. Modes with a negative Grüneisen parameter cancel 1% of what the rest adds.", "Zero-point motion changes the static crystal's volume by +1.16%, and warming to 300 K by a further +1.64%, which makes 14.00 Å³ per atom. That takes the bulk modulus from the static crystal's 43.7 GPa to 36.3. The heat capacity at 300 K is 17.2 J/(K·mol of atoms) at constant volume, and 17.8 at constant pressure.", "The calculated modes' frequencies follow, in cm⁻¹ at the volume of 0 K, with each one's Grüneisen parameter under an even pressure in brackets. At q = (0, 0, 3/2), which stands for 25.0% of the zone: 2 × 51 (4.04), 2 × 65 (−0.24), 90 (6.35), 110 (1.47), 120 (0.80), 123 (1.74), 135 (1.37), 2 × 140 (2.63), 2 × 146 (0.18), 2 × 160 (1.76), 2 × 229 (1.61), 231 (1.15), 2 × 263 (1.75), 346 (1.00), 2 × 664 (0.16), 2 × 669 (0.18), 837 (−0.05), 845 (0.02), 1082 (0.24), 1083 (0.23), 2 × 1395 (0.20), 2 × 1406 (0.24). At q = (1/2, 0, 1/2), which stands for 25.0% of the zone: 62 (−1.18), 75 (2.11), 87 (4.11), 91 (4.00), 110 (1.50), 112 (1.26), 126 (2.46), 142 (1.50), 144 (1.17), 148 (1.54), 149 (1.81), 159 (2.06), 170 (1.74), 174 (0.10), 179 (0.59), 196 (0.65), 218 (1.66), 262 (1.93), 266 (1.81), 276 (1.12), 299 (1.30), 666 (0.17), 667 (0.16), 673 (0.17), 675 (0.18), 829 (−0.07), 844 (0.02), 1078 (0.23), 1080 (0.24), 1397 (0.24), 1397 (0.20), 1404 (0.18), 1524 (0.24). At q = (0, 1/2, 1), which stands for 50.0% of the zone: 73 (2.30), 81 (2.21), 90 (2.92), 93 (3.73), 104 (0.99), 113 (1.31), 130 (0.77), 131 (2.13), 145 (1.35), 158 (2.33), 162 (0.76), 164 (1.27), 171 (1.89), 179 (1.67), 186 (0.49), 191 (0.45), 205 (1.77), 258 (1.50), 268 (1.89), 271 (1.13), 285 (1.52), 664 (0.15), 669 (0.19), 673 (0.19), 674 (0.16), 831 (−0.07), 844 (0.02), 1078 (0.23), 1079 (0.23), 1381 (0.21), 1414 (0.24), 1443 (0.23), 1479 (0.18). Here q is in the reciprocal axes of the conventional cell.", "In DFT the crystal is stable at the wavevectors that were calculated, near the volume that zero-point motion gives it, and hasn't been tested elsewhere. It is stable throughout the zone in the learned potentials PET-OMAD, PET-MAD and PET-OMat, on structures that the potentials relaxed and DFT didn't. Left out are defects, melting and other changes of phase, and any anharmonicity beyond the modes' shift with strain."], "on_the_method": {"caveats": ["The wavevectors were chosen by the learned potentials PET-OMAD and PET-MAD, which give 17.2 and 22.5 × 10⁻⁶/K for the mean coefficient, on structures that the potentials relaxed and DFT didn't. In our tests such a set typically missed a denser one's mean coefficient by 1%, and one time in ten by 4%.", "The full quasi-harmonic approximation, which lets the crystal soften as it swells and here, as a simplification, takes each frequency as a straight line in the strain, gives 31.9 × 10⁻⁶/K, which differs by over 15%, and so isn't counted as a result. In our test on alkali halides it was, in PBEsol, 30 to 60% above measurement, and in r²SCAN 10 to 25%, while the first-order value was within 10% in both.", "For the middle third (259 cm⁻¹, 61% on O) those are 1.29 and 9.2, and for the highest (1049 cm⁻¹, 57% on O) 0.14 and 0.3. In our test, a finer set of wavevectors typically moved such a parameter by under 0.1, but by up to 0.4, and a frequency by up to 6%."]}}, "run_times": {"this_calculation": ["PBEsol single point, 72 runs: from 3 s (11 atoms, 108 k-points) to 9 s (22 atoms, 36 k-points) on 4 vCPUs (AMD EPYC), summing to 8.7 min.", "PBEsol relaxation (11 atoms, 108 k-points, 5 steps): 4 s on 4 vCPUs (AMD EPYC).", "The learned potential PET-OMAD, relaxation, and quasi-harmonic phonons in supercells (11-atom unit cell): 48 s on 4 vCPUs (AMD EPYC).", "The learned potential PET-MAD, relaxation, and quasi-harmonic phonons in supercells (11-atom unit cell): 63 s on 4 vCPUs (AMD EPYC).", "The learned potential PET-OMat, relaxation, and quasi-harmonic phonons in supercells (11-atom unit cell): 47 s on 4 vCPUs (AMD EPYC).", "Together these used 46 vCPU-minutes."]}}